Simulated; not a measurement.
{"fragment": "NH2NH", "formula": "H3N2", "covered_by": "acac*, 4 in the cell, or 2.3 a nm²", "abbreviations": {"acac": "acetylacetonate, C5H7O2"}, "face": "Mo(110)", "about": "Part of a network of reactions for the thermal atomic layer deposition of Mo on itself. The slab was cut from the crystal at rev-vdW-DF2's lattice (a = 3.149 Å), and is 6.7 Å thick, with its lowest 50% of atoms held. In rev-vdW-DF2's tests of this slab with Cl, CO and an adatom, a finer k-mesh than the energies' moved an energy of adsorption by up to 0.03 eV (1.5%), a wider cell (where the site was the same) by 0.02 eV (0.8%), and more held layers by 0.02 eV (0.9%), where the percentages are of those energies' mean size. ", "method": "Plane-wave PAW DFT in our DFT code. rev-vdW-DF2 made the structures and vibrations, from starts that learned potentials proposed, and r²SCAN+rVV10, optB88-vdW and RPBE are single points on those structures. optB88-vdW is close kin to rev-vdW-DF2, so their agreement shows little. RPBE has no dispersion, so it binds large fragments too weakly, to the slab and to each other. A star marks what is adsorbed. Energies are electronic, with no zero-point energy unless they say so. PET-MAD ran with D3 dispersion. The slab is Mo100, with its lowest 50 atoms held, in a cell of 1.75 nm² by 25 Å, with a dipole correction. Its k-mesh is 2×2 shifted for structures and 3×3 for energies, which are extrapolated from a Gaussian smearing of 0.2 eV. Each energy had a search for lower electronic states. rev-vdW-DF2's also tested for a magnet, and the other methods have spin only where it found one. In a bond or a structure the slab's atoms are marked (s) and the layer's (l), and z is from the slab's highest atom under the layer alone. Atoms count as bonded within 1.22 times the sum of their covalent radii plus 0.1 Å, and hollows of different stacking aren't told apart. Wavenumbers are with the slab held still, so by the reduced mass the stretch of a bond to one of its atoms is too low, by up to about half where that atom is much the lighter. The layer is held still too, so the stretch of a heavy atom's bond to one of its light atoms can be several times too low. The layer's copies are spectators, and whatever the equation names is added to them. Every structure has that same count, which stay whole on the slab but are arranged anew, and its energy is taken against the layer alone, as its own search arranged it, which needn't be the lowest way. What is added can squeeze the spectators into the rest of a small cell, which can cost more than on a wide face at this coverage. Only a metal atom that is added, bare or in a complex, may bond to spectators, and not if one of its ligands is their like. Any other bond to one counts as another species, and so as another step. Whether such a layer would form, or last at a process's temperature, isn't tested here.", "the_layer_alone_in_rev-vdW-DF2": {"copies_by_their_bonds": {"C to 1 Mo (×2); C to 2 Mo; O to 2 Mo (×2)": 3, "C to 2 Mo (×3); O to 2 Mo; O to 3 Mo": 1}}, "known_errors": ["Against 9 binding energies of H, O and small molecules on Ru, Rh and Ir, derived from measurements, the mean absolute error was 0.33 eV (29% of the mean size) in rev-vdW-DF2, 0.49 (43%) in r²SCAN+rVV10, 0.33 (29%) in optB88-vdW and 0.29 (25%) in RPBE. In rev-vdW-DF2, all of them were too strong. RPBE's error is mostly that of NH₃ and two alkanes, which it binds too weakly or not at all. In rev-vdW-DF2, 7 differences between them of over 0.2 eV (0.61 on average) were 25% off, and 100% had the right sign. So rev-vdW-DF2 missed our pass mark (0.2 eV and 25%, with differences under 50% off and 85% right in sign). Trends between faces are barely tested. No measured case had a halogen, a precursor or a large ligand, or was on Mo or a compound.", "That check is of clean faces. Among spectators only two values were checked, water's binding among O on Ru and CO's barrier to burning among O on Rh (with 0.44 of a layer, against the measured 0.5), and the mean absolute error was 0.18 eV (20% of the mean size) in rev-vdW-DF2, 0.33 (37%) in r²SCAN+rVV10, 0.18 (21%) in optB88-vdW and 0.27 (30%) in RPBE. These are too few for a pass.", "A lower arrangement may exist. A fragment that is no step's reactant has seldom had such a start.", "Of 161 random states and tops on covered faces, a search twice as long from another seed found one lower by over 0.1 eV for 29 (18%), by 1.12 eV at most, and only a higher one for 25. It found one for 1 of the 2 that had none.", "In 14 random cases with no spin in the narrower cells, VASP's r²SCAN+rVV10 gave the saddles' heights over their two ends within 0.008 eV of this program's on average (1.0% of their mean size), and 0.04 eV at worst."], "search": "The learned potential PET-MAD relaxed 73 starts, and then 48 changes to the lowest. Another learned potential relaxed the lowest again. DFT relaxed 4 of the proposed structures.", "reaction": "2 NH3(g) → NH2NH* + 1.5 H2(g)", "its_energy_eV": {"covered": {"rev-vdW-DF2": 0.04, "r²SCAN+rVV10": 0.03, "optB88-vdW": 0.1, "RPBE": 1.18, "range": "1.15 eV, 341% of their mean size (0.07 eV without RPBE)", "signs": "too near zero to tell"}, "clean": {"rev-vdW-DF2": -0.38, "r²SCAN+rVV10": -0.35, "optB88-vdW": -0.4, "RPBE": 0.56}}, "rise_from_the_clean_face_eV": {"rev-vdW-DF2": 0.42, "r²SCAN+rVV10": 0.38, "optB88-vdW": 0.5, "RPBE": 0.62, "range": "0.24 eV, 50% of their mean size (0.12 eV without RPBE)", "signs": "agree"}, "in_rev-vdW-DF2": {"bonded": "N to 2 Mo; N to 1 Mo", "bonded_on_the_clean_face": "N to 2 Mo; N to 1 Mo", "bonds_to_the_slab_Å": {"N1–Mo(s)": [2.14, 2.2], "N3–Mo(s)": [2.32]}, "own_bonds_Å": {"N1–H2": 1.03, "N1–N3": 1.46, "N3–H4": 1.03, "N3–H5": 1.03}, "bader_charge_e": -0.48, "bader_charges_e": {"N1": -0.82, "H2": 0.36, "N3": -0.73, "H4": 0.36, "H5": 0.35}, "work_function_eV": {"the_layer_alone": 3.74, "with_it": 3.43}, "wavenumbers_cm-1": "188 199 343 380 476 556 703 874 1040 1195 1301 1546 3244 3272 3333", "to_the_nearest_spectators_Å": ["H5–H(l) 2.20", "H2–O(l) 2.74", "N3–H(l) 2.89"], "structure_Å": "N1 0.00 0.00 1.59; H2 0.61 0.26 2.38; N3 -1.25 -0.59 2.05; H4 -1.81 0.09 2.58; H5 -1.06 -1.41 2.64; Mo(s) 0.73 -1.04 -0.13; Mo(s) -0.33 1.48 0.00; Mo(s) -2.04 -1.03 -0.09; H(l) 0.49 -2.84 3.28; O(l) 3.23 0.43 1.60; H(l) -3.43 -1.96 3.35"}, "notes": ["Some of the clean face's values are from a cell of another width."], "run_times": ["a search for a fragment's layers with the learned potential PET-MAD (212 atoms): 4,289 s on 16 vCPUs (AMD EPYC).", "anneals by molecular dynamics, and relaxations with a learned potential, and not DFT (156 atoms): 136 s on one shared H100.", "relaxations with a learned potential, and not DFT, 2 runs (156 to 161 atoms): 2 to 3 s each on one shared H100.", "rev-vdW-DF2 relaxation of a slab in our DFT code, 8 runs (156 to 161 atoms): 498 to 811 s each on 16 vCPUs (AMD EPYC, Intel Xeon).", "a run of our DFT code that needed more memory, 3 runs (156 to 161 atoms): 304 to 648 s each on 16 vCPUs (AMD EPYC, Intel Xeon).", "rev-vdW-DF2 single point on a slab in our DFT code, with a search for lower electronic states, 3 runs (156 to 161 atoms): 356 to 485 s each on 32 vCPUs (AMD EPYC).", "a search for a fragment's poses with the learned potential PET-MAD (105 atoms): 200 s on 16 vCPUs (Intel Xeon).", "a search for a fragment's poses among spectators with the learned potential PET-MAD (161 atoms): 1,425 s on 16 vCPUs (AMD EPYC).", "r²SCAN+rVV10 single point on a slab in our DFT code, with a search for lower electronic states, 2 runs (156 to 161 atoms): 420 to 765 s each on 16 vCPUs (AMD EPYC, Intel Xeon).", "optB88-vdW single point on a slab in our DFT code, with a search for lower electronic states, 2 runs (156 to 161 atoms): 179 to 200 s each on 16 vCPUs (AMD EPYC, Intel Xeon).", "RPBE single point on a slab in our DFT code, with a search for lower electronic states, 2 runs (156 to 161 atoms): 125 to 149 s each on 16 vCPUs (AMD EPYC, Intel Xeon).", "rev-vdW-DF2 single point on a slab in our DFT code, with a search for lower electronic states (156 atoms): 78 s on 16 vCPUs (AMD EPYC).", "rev-vdW-DF2 force constants of an adsorbate by finite differences in our DFT code (161 atoms): 1,095 s on 16 vCPUs (AMD EPYC)."]}